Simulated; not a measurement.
{"formula": "K2TeF7", "space_group": "C2/c", "property": "orbital make-up of the electronic states", "method": {"name": "r²SCAN, with Löwdin's projections of the states", "program": "our DFT code", "known_error": "In our tests on 61 crystals, our DFT code and VASP agreed within 0.05 eV on a centre and 1 point on a share nine times in ten, but another choice of orbitals often changes a share by 10 to 60% of itself, and typically moves a centre by 0.1 eV, or by 0.3 for an early metal's d and 0.7 for a metal's p."}, "notes": ["Our DFT code projects the states on free atoms' orbitals, made orthogonal by Löwdin's method, and our own script averages over energy, so counts and shares are approximate.", "A shell's centre is the mean energy of the middle 80% of its filled states, over all its element's atoms, and its marks are the means around their 10% and 90% points. Its count includes its share of the bonds, so a formally empty shell has one too.", "What a shell has below the lowest energy that is counted, as in the 2s bands of N, O and F, is left out, so its count can be short.", "Energies are from the valence-band top, and states are counted down to −12 eV, or −17 for K 3p and Te 5s. A shell may have gaps between its marks, so its centre is a mean and needn't be a level. Weight in a distant band can pull a mark far out, and the centre too.", "The shares of the highest filled and the lowest empty state are means over any states that are degenerate with them. Those within 0.3 eV can differ, since a flatter band nearby can outweigh that state.", "The rest of the states lies in shells that aren't named, such as most elements' outer s, or in no orbital, as between the atoms. Most metals' empty p shells aren't projected on, so their neighbours' counts and shares take in part of that weight.", "These states are calculated without spin–orbit coupling, which would split Te 5p.", "The remaining notes are on the crystal's structure and ground state.", "r²SCAN can choose the wrong magnetic order, or give one to a crystal that really has none."], "caution": "The crystal's structure or ground state is in some doubt; see the notes after the results.", "values": {"filled_shells": {"K 3p": {"electrons_per_atom": 6.0, "centre_eV": -11.87, "lower_mark_eV": -12.0, "upper_mark_eV": -11.7}, "Te 5s": {"electrons_per_atom": 1.3, "centre_eV": -9.34, "lower_mark_eV": -12.1, "upper_mark_eV": 0.0}, "Te 5p": {"electrons_per_atom": 1.2, "centre_eV": -6.88, "lower_mark_eV": -7.2, "upper_mark_eV": -6.4}, "F 2p": {"electrons_per_atom": 5.6, "centre_eV": -4.13, "lower_mark_eV": -6.4, "upper_mark_eV": -2.9}}, "shares_within_0.3_eV_of_the_valence_band_top_percent": {"F 2p": 60, "Te 5s": 33, "Te 5p": 1, "the rest": 5}, "shares_within_0.3_eV_of_the_conduction_band_bottom_percent": {"F 2p": 60, "Te 5s": 35, "Te 5p": 1, "the rest": 5}, "shares_of_the_highest_filled_state_percent": {"F 2p": 61, "Te 5s": 34, "Te 5p": 1, "the rest": 4}, "shares_of_the_lowest_empty_state_percent": {"F 2p": 59, "Te 5s": 33, "Te 5p": 1, "the rest": 7}}, "structure": {"cell": {"a": 13.642, "b": 6.798, "c": 9.143, "beta": 129.04}, "sites": [["K", "8f", 0.1825, 0.0553, 0.2716], ["Te", "4e", 0, 0.59, 0.25], ["F", "4e", 0, 0.8856, 0.25], ["F", "8f", 0.0837, 0.3496, 0.0186], ["F", "8f", 0.1157, 0.345, 0.3888], ["F", "8f", 0.1588, 0.3399, 0.7924]], "relaxed_in": "r²SCAN", "starting_structure": "a calculated one from the Alexandria database"}, "ground_state": {"method": "r²SCAN", "program": "our DFT code", "energy_above_hull_meV_per_atom": 69, "magnetic_order": "antiferromagnetic"}, "notes_on_the_results": {"notes": ["The highest energy at which K 3p holds most of the states is −11.74 eV, and the next band begins 0.10 eV above that.", "The remaining notes are on the crystal's structure and ground state.", "Where a spin is spread over several atoms, as here, the gap in r²SCAN was typically about half of HSE06's in our tests.", "By the formula's charges, its Te has a partly filled s shell, so in the real crystal those ions may split into two valences, and have no moments. In our tests the lowest forms of BaBiO₃, SrBiO₃ and BiO₂ had two Bi sites and no moments."]}, "run_times": {"this_property": ["Our DFT code, r²SCAN single point with density of states (20 atoms, 5×5×5 k-mesh, 10×10×10 k-mesh for the density of states, spin-polarised): 6.8 min on 16 vCPUs (Intel Xeon)."]}}